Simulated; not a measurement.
{"series": "exchange with a surface group, as the strain changes (reaction: NH₃(g) + CH₃* → NH₂* + CH₄(g); crystal: GaN; face: (10-10); cover of the other sites: none; other atom's group: H; at a surface Ga atom)", "what_changes": "the strain", "about": "These values are gathered from the members' own records, and the series may have further members that aren't given here. A pair of members is compared in the methods that have both. The methods disagree on it if two put it in opposite orders, each by more than any stated margin, and it's otherwise too close to tell if one is within that margin. Signs are counted likewise. A percentage is null where the mean size is within the margin. Agreement between methods doesn't show that they're right.", "quantities": [{"quantity": "the barrier from the lowest earlier minimum on the surface to the saddle, in eV", "methods_and_checks": ["Plane-wave PAW DFT on slabs in the DFT code, with no zero-point terms. A learned potential proposed the structures, r²SCAN+rVV10 converged them, and any other method is a single point on those. This sort of step hasn't been checked against measurements. Where 17 of our saddles' energies from the gas were set against experiments, mostly for small molecules on silicon and metals, r²SCAN+rVV10 was off by 0.38 eV on average (70% of their mean size), and too low in 16. On the same structures the error was 0.30 eV (55%) in rev-vdW-DF2, 0.28 eV (51%) in RPBE. RPBE has no dispersion term, so can put a state that dispersion binds, as it does a large adsorbed molecule, far too high. The methods' agreement is therefore also counted without it."], "members": [{"member": "strained by −3.0% in its plane", "r²SCAN+rVV10": 1.6, "HSE06-D3(BJ)": 1.67, "rev-vdW-DF2": 1.56, "RPBE": 1.57, "ωB97M-V": 1.75}, {"member": "strained by −1.5% in its plane", "note": "Only a later part of the step has a saddle."}, {"member": "none", "note": "Only a later part of the step has a saddle."}, {"member": "strained by +1.5% in its plane", "note": "Its own record lists a doubt.", "r²SCAN+rVV10": 1.59, "HSE06-D3(BJ)": 1.66, "rev-vdW-DF2": 1.56, "RPBE": 1.59, "ωB97M-V": 1.76}, {"member": "strained by +3.0% in its plane", "r²SCAN+rVV10": 1.6, "HSE06-D3(BJ)": 1.67, "rev-vdW-DF2": 1.55, "RPBE": 1.57, "ωB97M-V": 1.77}], "agreement": {"margin": 0.03, "all methods but RPBE": {"on_each_member's_sign": {"agree": 3, "disagree": 0}, "on_each_pair's_order": {"agree": 0, "disagree": 0, "too_close_to_tell": 3}}, "all methods": {"on_each_member's_sign": {"agree": 3, "disagree": 0}, "on_each_pair's_order": {"agree": 0, "disagree": 0, "too_close_to_tell": 3}}, "HSE06-D3(BJ) against r²SCAN+rVV10": {"on_each_member's_sign": {"agree": 3, "disagree": 0}, "on_each_pair's_order": {"agree": 0, "disagree": 0, "too_close_to_tell": 3}, "mean_difference": 0.07, "mean_absolute_difference_as_percent_of_the_mean_size": 4.4, "mean_absolute_difference_in_changes_between_members_as_percent_of_their_mean_size": null}, "rev-vdW-DF2 against r²SCAN+rVV10": {"on_each_member's_sign": {"agree": 3, "disagree": 0}, "on_each_pair's_order": {"agree": 0, "disagree": 0, "too_close_to_tell": 3}, "mean_difference": -0.04, "mean_absolute_difference_as_percent_of_the_mean_size": 2.5, "mean_absolute_difference_in_changes_between_members_as_percent_of_their_mean_size": null}, "ωB97M-V against r²SCAN+rVV10": {"on_each_member's_sign": {"agree": 3, "disagree": 0}, "on_each_pair's_order": {"agree": 0, "disagree": 0, "too_close_to_tell": 3}, "mean_difference": 0.163, "mean_absolute_difference_as_percent_of_the_mean_size": 10.2, "mean_absolute_difference_in_changes_between_members_as_percent_of_their_mean_size": null}, "RPBE against r²SCAN+rVV10": {"on_each_member's_sign": {"agree": 3, "disagree": 0}, "on_each_pair's_order": {"agree": 0, "disagree": 0, "too_close_to_tell": 3}, "mean_difference": -0.02, "mean_absolute_difference_as_percent_of_the_mean_size": 1.3, "mean_absolute_difference_in_changes_between_members_as_percent_of_their_mean_size": null}}}, {"quantity": "the largest rise on the whole way from the reactants to the products, any desorption included, in eV", "methods_and_checks": ["Plane-wave PAW DFT on slabs in the DFT code, with no zero-point terms. A learned potential proposed the structures, r²SCAN+rVV10 converged them, and any other method is a single point on those. This sort of step hasn't been checked against measurements. Where 17 of our saddles' energies from the gas were set against experiments, mostly for small molecules on silicon and metals, r²SCAN+rVV10 was off by 0.38 eV on average (70% of their mean size), and too low in 16. On the same structures the error was 0.30 eV (55%) in rev-vdW-DF2, 0.28 eV (51%) in RPBE. RPBE has no dispersion term, so can put a state that dispersion binds, as it does a large adsorbed molecule, far too high. The methods' agreement is therefore also counted without it."], "members": [{"member": "strained by −3.0% in its plane", "r²SCAN+rVV10": 1.6, "HSE06-D3(BJ)": 1.67, "rev-vdW-DF2": 1.56, "RPBE": 1.57, "ωB97M-V": 1.75}, {"member": "strained by −1.5% in its plane", "note": "Only a later part of the step has a saddle."}, {"member": "none", "note": "Only a later part of the step has a saddle."}, {"member": "strained by +1.5% in its plane", "note": "Its own record lists a doubt.", "r²SCAN+rVV10": 1.59, "HSE06-D3(BJ)": 1.66, "rev-vdW-DF2": 1.56, "RPBE": 1.59, "ωB97M-V": 1.76}, {"member": "strained by +3.0% in its plane", "r²SCAN+rVV10": 1.68, "HSE06-D3(BJ)": 1.74, "rev-vdW-DF2": 1.55, "RPBE": 1.57, "ωB97M-V": 1.77}], "agreement": {"margin": 0.03, "all methods but RPBE": {"on_each_member's_sign": {"agree": 3, "disagree": 0}, "on_each_pair's_order": {"agree": 0, "disagree": 0, "too_close_to_tell": 3}}, "all methods": {"on_each_member's_sign": {"agree": 3, "disagree": 0}, "on_each_pair's_order": {"agree": 0, "disagree": 0, "too_close_to_tell": 3}}, "HSE06-D3(BJ) against r²SCAN+rVV10": {"on_each_member's_sign": {"agree": 3, "disagree": 0}, "on_each_pair's_order": {"agree": 2, "disagree": 0, "too_close_to_tell": 1}, "mean_difference": 0.0667, "mean_absolute_difference_as_percent_of_the_mean_size": 4.1, "mean_absolute_difference_in_changes_between_members_as_percent_of_their_mean_size": 11.1}, "rev-vdW-DF2 against r²SCAN+rVV10": {"on_each_member's_sign": {"agree": 3, "disagree": 0}, "on_each_pair's_order": {"agree": 0, "disagree": 0, "too_close_to_tell": 3}, "mean_difference": -0.0667, "mean_absolute_difference_as_percent_of_the_mean_size": 4.1, "mean_absolute_difference_in_changes_between_members_as_percent_of_their_mean_size": 111.1}, "ωB97M-V against r²SCAN+rVV10": {"on_each_member's_sign": {"agree": 3, "disagree": 0}, "on_each_pair's_order": {"agree": 0, "disagree": 0, "too_close_to_tell": 3}, "mean_difference": 0.137, "mean_absolute_difference_as_percent_of_the_mean_size": 8.4, "mean_absolute_difference_in_changes_between_members_as_percent_of_their_mean_size": 88.9}, "RPBE against r²SCAN+rVV10": {"on_each_member's_sign": {"agree": 3, "disagree": 0}, "on_each_pair's_order": {"agree": 0, "disagree": 0, "too_close_to_tell": 3}, "mean_difference": -0.0467, "mean_absolute_difference_as_percent_of_the_mean_size": 2.9, "mean_absolute_difference_in_changes_between_members_as_percent_of_their_mean_size": 122.2}}}, {"quantity": "the saddle's energy from the gas, in eV", "methods_and_checks": ["Plane-wave PAW DFT on slabs in the DFT code, with no zero-point terms. A learned potential proposed the structures, r²SCAN+rVV10 converged them, and any other method is a single point on those. This sort of step hasn't been checked against measurements. Where 17 of our saddles' energies from the gas were set against experiments, mostly for small molecules on silicon and metals, r²SCAN+rVV10 was off by 0.38 eV on average (70% of their mean size), and too low in 16. On the same structures the error was 0.30 eV (55%) in rev-vdW-DF2, 0.28 eV (51%) in RPBE. RPBE has no dispersion term, so can put a state that dispersion binds, as it does a large adsorbed molecule, far too high. The methods' agreement is therefore also counted without it."], "members": [{"member": "strained by −3.0% in its plane", "r²SCAN+rVV10": -0.17, "HSE06-D3(BJ)": -0.09, "rev-vdW-DF2": -0.04, "RPBE": 0.53, "ωB97M-V": 0.01}, {"member": "strained by −1.5% in its plane", "note": "Only a later part of the step has a saddle."}, {"member": "none", "note": "Only a later part of the step has a saddle."}, {"member": "strained by +1.5% in its plane", "note": "Its own record lists a doubt.", "r²SCAN+rVV10": -0.05, "HSE06-D3(BJ)": 0.04, "rev-vdW-DF2": 0.08, "RPBE": 0.63, "ωB97M-V": 0.14}, {"member": "strained by +3.0% in its plane", "r²SCAN+rVV10": 0.0, "HSE06-D3(BJ)": 0.09, "rev-vdW-DF2": 0.12, "RPBE": 0.64, "ωB97M-V": 0.2}], "agreement": {"margin": 0.03, "all methods but RPBE": {"on_each_member's_sign": {"agree": 0, "disagree": 1, "too_close_to_tell": 2}, "on_each_pair's_order": {"agree": 3, "disagree": 0}}, "all methods": {"on_each_member's_sign": {"agree": 0, "disagree": 2, "too_close_to_tell": 1}, "on_each_pair's_order": {"agree": 2, "disagree": 0, "too_close_to_tell": 1}}, "HSE06-D3(BJ) against r²SCAN+rVV10": {"on_each_member's_sign": {"agree": 1, "disagree": 1, "too_close_to_tell": 1}, "on_each_pair's_order": {"agree": 3, "disagree": 0}, "mean_difference": 0.0867, "mean_absolute_difference_as_percent_of_the_mean_size": 118.2, "mean_absolute_difference_in_changes_between_members_as_percent_of_their_mean_size": 5.9}, "rev-vdW-DF2 against r²SCAN+rVV10": {"on_each_member's_sign": {"agree": 1, "disagree": 1, "too_close_to_tell": 1}, "on_each_pair's_order": {"agree": 3, "disagree": 0}, "mean_difference": 0.127, "mean_absolute_difference_as_percent_of_the_mean_size": 172.7, "mean_absolute_difference_in_changes_between_members_as_percent_of_their_mean_size": 5.9}, "ωB97M-V against r²SCAN+rVV10": {"on_each_member's_sign": {"agree": 0, "disagree": 1, "too_close_to_tell": 2}, "on_each_pair's_order": {"agree": 3, "disagree": 0}, "mean_difference": 0.19, "mean_absolute_difference_as_percent_of_the_mean_size": 259.1, "mean_absolute_difference_in_changes_between_members_as_percent_of_their_mean_size": 11.8}, "RPBE against r²SCAN+rVV10": {"on_each_member's_sign": {"agree": 0, "disagree": 2, "too_close_to_tell": 1}, "on_each_pair's_order": {"agree": 2, "disagree": 0, "too_close_to_tell": 1}, "mean_difference": 0.673, "mean_absolute_difference_as_percent_of_the_mean_size": 918.2, "mean_absolute_difference_in_changes_between_members_as_percent_of_their_mean_size": 35.3}}}, {"quantity": "the adsorption energy, in eV", "methods_and_checks": ["Plane-wave PAW DFT on slabs in the DFT code, with no zero-point terms. A learned potential proposed the structures, r²SCAN+rVV10 converged them, and any other method is a single point on those. This sort of step hasn't been checked against measurements. Where 17 of our saddles' energies from the gas were set against experiments, mostly for small molecules on silicon and metals, r²SCAN+rVV10 was off by 0.38 eV on average (70% of their mean size), and too low in 16. On the same structures the error was 0.30 eV (55%) in rev-vdW-DF2, 0.28 eV (51%) in RPBE. RPBE has no dispersion term, so can put a state that dispersion binds, as it does a large adsorbed molecule, far too high. The methods' agreement is therefore also counted without it."], "members": [{"member": "strained by −3.0% in its plane", "r²SCAN+rVV10": -1.77, "HSE06-D3(BJ)": -1.76, "rev-vdW-DF2": -1.59, "RPBE": -1.05, "ωB97M-V": -1.74}, {"member": "strained by −1.5% in its plane", "note": "Its own record lists a doubt. Its path starts with one bond already parted, for which no saddle was located.", "r²SCAN+rVV10": -1.73, "HSE06-D3(BJ)": -1.72, "rev-vdW-DF2": -1.56, "RPBE": -1.02, "ωB97M-V": -1.7}, {"member": "none", "note": "Its own record lists a doubt. Its path starts with one bond already parted, for which no saddle was located.", "r²SCAN+rVV10": -1.69, "HSE06-D3(BJ)": -1.67, "rev-vdW-DF2": -1.52, "RPBE": -0.99, "ωB97M-V": -1.66}, {"member": "strained by +1.5% in its plane", "note": "Its own record lists a doubt.", "r²SCAN+rVV10": -1.64, "HSE06-D3(BJ)": -1.62, "rev-vdW-DF2": -1.48, "RPBE": -0.96, "ωB97M-V": -1.61}, {"member": "strained by +3.0% in its plane", "r²SCAN+rVV10": -1.6, "HSE06-D3(BJ)": -1.58, "rev-vdW-DF2": -1.43, "RPBE": -0.93, "ωB97M-V": -1.57}], "agreement": {"margin": 0.03, "all methods but RPBE": {"on_each_member's_sign": {"agree": 5, "disagree": 0}, "on_each_pair's_order": {"agree": 9, "disagree": 0, "too_close_to_tell": 1}}, "all methods": {"on_each_member's_sign": {"agree": 5, "disagree": 0}, "on_each_pair's_order": {"agree": 6, "disagree": 0, "too_close_to_tell": 4}}, "HSE06-D3(BJ) against r²SCAN+rVV10": {"on_each_member's_sign": {"agree": 5, "disagree": 0}, "on_each_pair's_order": {"agree": 10, "disagree": 0}, "mean_difference": 0.016, "mean_absolute_difference_as_percent_of_the_mean_size": 0.9, "mean_absolute_difference_in_changes_between_members_as_percent_of_their_mean_size": 7.0}, "rev-vdW-DF2 against r²SCAN+rVV10": {"on_each_member's_sign": {"agree": 5, "disagree": 0}, "on_each_pair's_order": {"agree": 9, "disagree": 0, "too_close_to_tell": 1}, "mean_difference": 0.17, "mean_absolute_difference_as_percent_of_the_mean_size": 10.1, "mean_absolute_difference_in_changes_between_members_as_percent_of_their_mean_size": 9.3}, "ωB97M-V against r²SCAN+rVV10": {"on_each_member's_sign": {"agree": 5, "disagree": 0}, "on_each_pair's_order": {"agree": 10, "disagree": 0}, "mean_difference": 0.03, "mean_absolute_difference_as_percent_of_the_mean_size": 1.8, "mean_absolute_difference_in_changes_between_members_as_percent_of_their_mean_size": 0.0}, "RPBE against r²SCAN+rVV10": {"on_each_member's_sign": {"agree": 5, "disagree": 0}, "on_each_pair's_order": {"agree": 6, "disagree": 0, "too_close_to_tell": 4}, "mean_difference": 0.696, "mean_absolute_difference_as_percent_of_the_mean_size": 41.3, "mean_absolute_difference_in_changes_between_members_as_percent_of_their_mean_size": 30.2}}}, {"quantity": "the reaction energy, in eV", "methods_and_checks": ["Plane-wave PAW DFT on slabs in the DFT code, with no zero-point terms. A learned potential proposed the structures, r²SCAN+rVV10 converged them, and any other method is a single point on those. This sort of step hasn't been checked against measurements. Where 17 of our saddles' energies from the gas were set against experiments, mostly for small molecules on silicon and metals, r²SCAN+rVV10 was off by 0.38 eV on average (70% of their mean size), and too low in 16. On the same structures the error was 0.30 eV (55%) in rev-vdW-DF2, 0.28 eV (51%) in RPBE. RPBE has no dispersion term, so can put a state that dispersion binds, as it does a large adsorbed molecule, far too high. The methods' agreement is therefore also counted without it."], "members": [{"member": "strained by −3.0% in its plane", "r²SCAN+rVV10": -0.79, "HSE06-D3(BJ)": -0.69, "rev-vdW-DF2": -0.76, "RPBE": -0.69, "ωB97M-V": -0.73}, {"member": "strained by −1.5% in its plane", "note": "Its own record lists a doubt.", "r²SCAN+rVV10": -0.66, "HSE06-D3(BJ)": -0.55, "rev-vdW-DF2": -0.65, "RPBE": -0.58, "ωB97M-V": -0.59}, {"member": "none", "note": "Its own record lists a doubt.", "r²SCAN+rVV10": -0.53, "HSE06-D3(BJ)": -0.42, "rev-vdW-DF2": -0.53, "RPBE": -0.47, "ωB97M-V": -0.46}, {"member": "strained by +1.5% in its plane", "note": "Its own record lists a doubt.", "r²SCAN+rVV10": -0.41, "HSE06-D3(BJ)": -0.29, "rev-vdW-DF2": -0.42, "RPBE": -0.36, "ωB97M-V": -0.33}, {"member": "strained by +3.0% in its plane", "r²SCAN+rVV10": -0.42, "HSE06-D3(BJ)": -0.36, "rev-vdW-DF2": -0.38, "RPBE": -0.37, "ωB97M-V": -0.39}], "agreement": {"margin": 0.03, "all methods but RPBE": {"on_each_member's_sign": {"agree": 5, "disagree": 0}, "on_each_pair's_order": {"agree": 9, "disagree": 1}}, "all methods": {"on_each_member's_sign": {"agree": 5, "disagree": 0}, "on_each_pair's_order": {"agree": 9, "disagree": 1}}, "HSE06-D3(BJ) against r²SCAN+rVV10": {"on_each_member's_sign": {"agree": 5, "disagree": 0}, "on_each_pair's_order": {"agree": 9, "disagree": 0, "too_close_to_tell": 1}, "mean_difference": 0.1, "mean_absolute_difference_as_percent_of_the_mean_size": 17.8, "mean_absolute_difference_in_changes_between_members_as_percent_of_their_mean_size": 13.0}, "rev-vdW-DF2 against r²SCAN+rVV10": {"on_each_member's_sign": {"agree": 5, "disagree": 0}, "on_each_pair's_order": {"agree": 9, "disagree": 0, "too_close_to_tell": 1}, "mean_difference": 0.014, "mean_absolute_difference_as_percent_of_the_mean_size": 3.2, "mean_absolute_difference_in_changes_between_members_as_percent_of_their_mean_size": 13.0}, "ωB97M-V against r²SCAN+rVV10": {"on_each_member's_sign": {"agree": 5, "disagree": 0}, "on_each_pair's_order": {"agree": 9, "disagree": 0, "too_close_to_tell": 1}, "mean_difference": 0.062, "mean_absolute_difference_as_percent_of_the_mean_size": 11.0, "mean_absolute_difference_in_changes_between_members_as_percent_of_their_mean_size": 11.0}, "RPBE against r²SCAN+rVV10": {"on_each_member's_sign": {"agree": 5, "disagree": 0}, "on_each_pair's_order": {"agree": 9, "disagree": 0, "too_close_to_tell": 1}, "mean_difference": 0.068, "mean_absolute_difference_as_percent_of_the_mean_size": 12.1, "mean_absolute_difference_in_changes_between_members_as_percent_of_their_mean_size": 13.0}}}]}